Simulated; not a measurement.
{"formula": "Ca3RuN3", "space_group": "Cmcm", "property": "Mössbauer parameters", "of": {"nucleus": "99Ru"}, "method": {"name": "r²SCAN", "program": "dft", "known_error": "In our tests its isomer shifts missed 11 measured ones by 0.06 mm/s on average, of a range of 1.9."}, "notes": ["The parameters are for atoms at rest. Velocities are for the γ ray of 89.4 keV. The coupling is eQVzz, for the excited level's tabulated quadrupole moment Q of +231 mb (Stone, IAEA, INDC(NDS)-0833, 2021).", "The hyperfine field rests on the calculated magnetic order, leaves out its orbital and dipolar parts, which can be as large, and isn't given as a value. In our tests on two oxides, with parallel spins, it was 0.9 and 2.9 times the measured one.", "The isomer shift is against Ru metal, from the density at the nucleus by a straight line that is fitted to the measured shifts of 11 sites. Four of those are complex ions, which we calculated in salts of our own choice. We haven't compared this nucleus's calculated couplings with measured ones.", "The gradients are those of the magnetic state, whose order, uneven filling of the orbitals or slight distortion can give a site a gradient or an asymmetry that the structure's symmetry forbids.", "The gradient at Ru depends on how its open d shell is filled, which spin–orbit coupling, left out here, can change. In our tests on four salts of Fe with nearly degenerate d orbitals, the splittings were mostly 1.6 to 3 times too large.", "The remaining notes are on the crystal's structure and ground state.", "r²SCAN can choose the wrong magnetic order, or give one to a crystal that really has none."], "caution": "The crystal's structure or ground state is in some doubt; see the notes after the results.", "values": {"sites": {"Ru": {"isomer_shift_mm_per_s": 0.26, "quadrupole_coupling_mm_per_s": -0.47, "Vzz_1e21_V_per_m2": -6.06, "asymmetry": 0.3, "Vzz_axis": "along c", "contact_hyperfine_field_T": null}}}, "structure": {"cell": {"a": 8.51, "b": 10.323, "c": 4.983}, "sites": [["Ca", "4c", 0, 0.1058, 0.25], ["Ca", "8g", 0.2157, 0.3831, 0.25], ["Ru", "4c", 0, 0.6907, 0.25], ["N", "4c", 0, 0.8779, 0.25], ["N", "8g", 0.2031, 0.6232, 0.25]], "relaxed_in": "r²SCAN", "starting_structure": "a calculated one from the Alexandria database"}, "ground_state": {"method": "r²SCAN", "program": "dft", "energy_above_hull_meV_per_atom": 0, "magnetic_order": "antiferromagnetic"}, "notes_on_the_results": {"notes": ["At Ru the calculation gives a contact hyperfine field of size 12.0 T.", "By Löwdin's projections, Ru's d orbitals hold 6.84 electrons, and dxy + dx²−y² − (dxz + dyz)/2 − dz² is −1.06, with z along the axis of Vzz. These counts move charge from anions to cations, so they compare only between sites with like neighbours, and to about 0.03 electron. A positive imbalance makes Vzz more positive, but uneven p orbitals, which aren't counted, often outweigh it.", "The remaining notes are on the crystal's structure and ground state.", "Learned potentials relaxed some other structures of this formula and put them higher, and DFT didn't calculate them, so one may still be lower.", "Calculated moments can open a gap as narrow as this crystal's in one that is really a metal, as r²SCAN's do in TaSe₂, though a real gap may also be wider.", "The ground state leaves out spin–orbit coupling, which is strong on Ru, and can change or remove the moments, and with them the order and any gap."]}, "run_times": {"this_property": ["r²SCAN single point with electric field gradients, 2 runs (14 atoms, spin-polarised): 53 s (432 k-points) and 1.7 min (896 k-points) on 16 vCPUs (AMD EPYC).", "r²SCAN single point (14 atoms, 432 k-points, spin-polarised): 81 s on 16 vCPUs (AMD EPYC).", "Together these used 63 vCPU-minutes."]}}